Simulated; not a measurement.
{"material": "MgPd on GaN(0001)", "family": "contacts to nitride semiconductors", "design": {"semiconductor": "GaN", "face": "(0001)", "contact": "MgPd"}, "name": "MgPd on GaN(0001)", "semiconductor": "GaN", "semiconductor_face": "(0001)", "contact": "MgPd", "contact_structure": "relaxed from COD 1538006", "contact_space_group": "Pm-3m", "spin": "none, so any magnetic order is left out", "terminating_element": null, "segregated_element": null, "method": "Periodic cells of alternating semiconductor and contact, each with two interfaces and its own orientation of the contact, which takes the strain. The learned potential PET-MAD chose each cell's endings and arrangement. Our DFT code then relaxed all but the semiconductor's middle in r²SCAN (PAW, 480 eV). A barrier joins r²SCAN's Fermi level to the bulk's HSE06 band edges through the electrostatic potential in that middle, with spin–orbit coupling in the valence edge. It is the named face's, and the interface energy is the mean of that face's and the opposite one's. The interface energy is against the bulk semiconductor and the strained contact, whose strain energy is the learned potential's, at the chemical potentials given, which are in the middle of any range that is left free, and against the pure element for any added atoms. That with no reservoir has each cell at the potentials that favour it least, of those that the two crystals allow. A relaxation has settled once its forces are under 0.12 eV/Å and the next step promises under 0.03 eV, or once they are under 0.35 eV/Å and two steps have gained under 0.03 eV.", "check_against_measurements": {"summary": "This method failed its comparison with measurements on such contacts. Against published electron barriers of 13 contacts on GaN and AlN, it was 1.16 eV off (root mean square), though studies of n-type and p-type layers differ by more than that among themselves. Within one study, the difference between two contacts was 1.00 eV off, which is worse than the 0.42 eV of predicting none. AlGaN₂, BN, most compounds and interface energies are unchecked. That comparison came before the search was made to favour stoichiometric faces, and a rerun of most of its cases was still worse than predicting none. The calculated gaps of GaN and AlN are 3.15 and 5.61 eV, against a measured 3.43 (Liu et al., MRS Proceedings) and 6.02 (Physical Review B 82, 075208, 2010). So these values are this method's, and aren't known to be a real contact's.", "properties": {}}, "notes": ["on this polar face the barrier is rough, as the potential's slope in the semiconductor's middle is followed in a straight line to the face", "every interface is clean and at 0 K; the search lets the outer 3 to 4 Å of each crystal mix, which for a reactive metal can take up most or all of the contact, as that may be only 11 Å thick", "the search is short and can miss the lowest arrangement, and the barriers have no image lowering or band bending", "the k-mesh is shifted to leave out the zone's centre, so states at a band's very edge aren't sampled; a negative barrier means that the Fermi level lies in the band, and its size is rough", "VASP supplied the band edges' small steps from the k-mesh to the true extrema, and the spin–orbit shift", "in choosing the cells, any more or less N than a stoichiometric face has was priced at whichever end of the semiconductor's range of chemical potentials favours it least", "the search could add or remove outer atoms, so the element that meets the contact needn't be the one that usually ends this face"], "caution": "Some of these results are doubtful; see the notes after them.", "electron_barrier_eV": 1.16, "hole_barrier_eV": 1.99, "hse06_band_gap_eV": 3.15, "interface_energy_J_per_m2": 1.47, "interface_energy_with_no_reservoir_J_per_m2": 1.94, "values_are": "means over the cells", "cells_without_a_result": 0, "barrier_standard_error_eV": 0.27, "barrier_standard_error_is": "from the 0.27 eV by which such a contact's cells usually scatter", "chemical_potentials_against_the_elements_eV": {"Ga": -0.65, "N": -0.65, "Mg": -0.72, "Pd": -0.72}, "cells": [{"contact_face": "(111)", "contact_strains_percent": [-5.5, -5.5], "area_angstrom2": 61.6, "formula": "Ga63Mg29N63Pd24", "electron_barrier_eV": 1.16, "hole_barrier_eV": 1.99, "interface_energy_J_per_m2": 1.47, "rough_electron_barrier_at_the_opposite_face_eV": 0.86, "k_mesh": [4, 4, 1], "largest_force_eV_per_angstrom": 0.106, "relaxation_settled": true, "thickest_mixed_layer_angstrom": 2.3, "contact_atoms": 53, "contact_atoms_over_3.6_angstrom_from_the_semiconductors": 33, "structure_from_the_learned_potential": {"lattice_angstrom": [[-1.594, 8.284, 0.0], [-6.377, -5.523, 0.0], [0.788, 2.265, 37.637]], "species": ["Pd", "Pd", "Pd", "Pd", "Mg", "Mg", "Mg", "Mg", "Pd", "Pd", "Pd", "Pd", "Mg", "Mg", "Mg", "Mg", "Mg", "N", "N", "N", "N", "N", "N", "N", "Ga", "Ga", "Ga", "Ga", "Ga", "Ga", "Ga", "N", "N", "N", "N", "N", "N", "N", "Ga", "Ga", "Ga", "Ga", "Ga", "Ga", "Ga", "N", "N", "N", "N", "N", "N", "N", "Ga", "Ga", "Ga", "Ga", "Ga", "Ga", "Ga", "N", "N", "N", "N", "N", "N", "N", "Ga", "Ga", "Ga", "Ga", "Ga", "Ga", "Ga", "N", "N", "N", "N", "N", "N", "N", "Ga", "Ga", "Ga", "Ga", "Ga", "Ga", "Ga", "N", "N", "N", "N", "N", "N", "N", "Ga", "Ga", "Ga", "Ga", "Ga", "Ga", "Ga", "N", "N", "N", "N", "N", "N", "N", "Ga", "Ga", "Ga", "Ga", "Ga", "Ga", "Ga", "N", "N", "N", "N", "Ga", "Ga", "Ga", "N", "N", "Ga", "Ga", "Ga", "Ga", "N", "N", "Ga", "N", "Ga", "N", "N", "Ga", "Ga", "Ga", "Ga", "N", "N", "Mg", "N", "Mg", "Mg", "Mg", "Pd", "Ga", "Pd", "Pd", "Pd", "Mg", "Mg", "Mg", "Mg", "Pd", "Pd", "Pd", "Pd", "Mg", "Mg", "Mg", "Mg", "Pd", "Pd", "Pd", "Pd", "Mg", "Mg", "Mg", "Mg", "Pd", "Pd", "Pd", "Pd", "Mg", "Mg", "Mg", "Mg"], "cartesian_positions_angstrom": [[-3.934, 4.137, -15.758], [-7.189, 1.342, -15.757], [-6.389, -2.725, -15.757], [-3.181, 0.0, -15.594], [-6.369, 3.682, -15.006], [-3.238, 6.436, -14.688], [-5.548, -0.411, -14.685], [-2.352, 2.254, -14.68], [-1.587, 4.602, -14.145], [-0.615, 0.424, -13.885], [-4.093, -2.435, -13.885], [-4.833, 2.009, -13.882], [-3.183, -0.004, -12.75], [-3.248, 3.819, -12.172], [-7.817, 0.909, -12.172], [-6.454, -1.962, -12.17], [-6.372, 3.683, -12.089], [-4.883, -2.805, -10.799], [-4.765, 2.873, -10.799], [-7.879, 2.692, -10.801], [-3.185, 0.0, -10.716], [-3.128, 5.504, -10.757], [-1.604, 2.821, -10.756], [-6.416, -0.041, -10.756], [-1.59, -0.919, -10.103], [-4.776, -0.921, -10.102], [-3.186, 1.841, -10.103], [-1.59, 4.603, -9.919], [-4.792, 4.715, -10.025], [-6.463, -3.75, -10.025], [-6.268, 1.796, -10.025], [-1.58, -0.918, -8.138], [-4.784, -0.93, -8.137], [-3.192, 1.85, -8.138], [-4.787, 4.63, -8.098], [-6.394, -3.7, -8.098], [-6.347, 1.834, -8.098], [-1.591, 4.603, -8.018], [-3.186, 0.001, -7.493], [-3.193, 5.547, -7.437], [-6.351, -0.004, -7.437], [-1.607, 2.745, -7.437], [-4.765, 2.777, -7.462], [-4.8, -2.755, -7.461], [-1.586, 8.265, -7.461], [-4.787, -2.761, -5.515], [-6.368, 0.001, -5.499], [-3.187, 0.0, -5.534], [-4.778, 2.767, -5.516], [0.004, -0.005, -5.515], [-1.596, 2.755, -5.499], [-3.191, 5.529, -5.499], [-6.376, -3.685, -4.865], [-1.593, 4.603, -4.866], [-4.774, -0.92, -4.866], [-6.371, 1.844, -4.865], [-1.595, -0.914, -4.866], [-3.191, 1.836, -4.866], [-4.785, 4.605, -4.865], [-6.377, -3.682, -2.917], [-1.594, 4.602, -2.917], [-4.783, -0.92, -2.917], [-6.377, 1.841, -2.917], [-1.594, -0.92, -2.917], [-3.188, 1.841, -2.917], [-4.783, 4.602, -2.917], [-4.783, -2.761, -2.277], [-6.377, 0.0, -2.277], [-3.188, 0.0, -2.277], [-4.783, 2.761, -2.277], [0.0, 0.0, -2.277], [-1.594, 2.761, -2.277], [-3.188, 5.522, -2.277], [-4.783, -2.761, -0.32], [-6.377, 0.0, -0.32], [-3.188, 0.0, -0.32], [-4.783, 2.761, -0.32], [0.0, 0.0, -0.32], [-1.594, 2.761, -0.32], [-3.188, 5.522, -0.32], [-6.377, -3.682, 0.32], [-1.594, 4.602, 0.32], [-4.783, -0.92, 0.32], [-6.377, 1.841, 0.32], [-1.594, -0.92, 0.32], [-3.188, 1.841, 0.32], [-4.783, 4.602, 0.32], [-6.377, -3.682, 2.277], [-1.594, 4.602, 2.277], [-4.783, -0.92, 2.277], [-6.377, 1.841, 2.277], [-1.594, -0.92, 2.277], [-3.188, 1.841, 2.277], [-4.783, 4.602, 2.277], [-4.783, -2.761, 2.917], [-6.377, 0.0, 2.917], [-3.188, 0.0, 2.917], [-4.783, 2.761, 2.917], [0.0, 0.0, 2.917], [-1.594, 2.761, 2.917], [-3.188, 5.522, 2.917], [-4.783, -2.758, 4.891], [-6.379, -0.002, 4.88], [-3.194, 0.002, 4.909], [-4.786, 2.758, 4.898], [0.011, -0.005, 4.898], [-1.594, 2.737, 4.87], [-3.21, 5.537, 4.861], [-6.363, -3.687, 5.502], [-1.614, 4.595, 5.57], [-4.792, -0.921, 5.505], [-6.372, 1.831, 5.514], [-1.589, -0.91, 5.499], [-3.192, 1.844, 5.508], [-4.791, 4.602, 5.497], [-4.798, -0.896, 7.51], [-4.726, 4.61, 7.49], [-6.352, -3.637, 7.499], [-6.367, 1.832, 7.524], [-2.959, 5.391, 7.739], [-1.546, 2.991, 7.761], [-6.436, -0.028, 7.99], [-1.552, -0.956, 7.522], [-3.143, 1.879, 7.549], [-3.168, -0.005, 8.11], [-4.727, -2.742, 8.187], [-4.773, 2.794, 8.17], [-6.35, -5.483, 8.176], [-1.539, 4.614, 8.876], [-4.711, -2.724, 10.09], [-1.534, -0.89, 10.569], [-7.902, 2.704, 10.124], [-3.17, 1.883, 10.573], [-3.154, 0.025, 10.126], [-4.751, 2.833, 10.162], [-1.549, 4.608, 10.782], [-6.319, 1.949, 11.017], [-4.607, -1.036, 10.987], [-4.868, 4.661, 11.035], [-3.168, 5.634, 11.191], [-6.242, 0.02, 11.149], [-6.268, -3.714, 11.107], [-1.714, 2.745, 11.296], [-3.046, 6.205, 13.21], [-2.226, 2.466, 13.267], [-5.918, -0.242, 13.21], [-4.203, -2.441, 13.255], [-6.384, 3.338, 13.353], [-0.792, 0.407, 14.288], [-4.698, 1.818, 14.42], [-1.605, 4.566, 14.689], [-3.271, -0.306, 14.894], [-4.153, 4.241, 15.111], [-6.177, -2.795, 15.092], [-7.172, 1.391, 15.292], [-2.386, 2.224, 16.064], [-5.577, -0.481, 16.22], [-3.19, 6.411, 16.229], [-6.377, 3.644, 16.25], [-1.607, 4.52, 17.255], [-4.725, 1.798, 17.137], [-0.843, 0.447, 17.102], [-3.986, -2.317, 17.153], [-7.17, 1.36, 18.087], [-4.009, 4.109, 18.093], [-6.359, -2.818, 18.086], [-3.187, -0.046, 18.098], [-2.391, 2.26, 19.041], [-5.586, -0.495, 19.05], [-3.181, 6.405, 19.054], [-6.381, 3.635, 19.066], [-1.601, 4.54, 20.031], [-4.759, 1.805, 20.006], [-0.816, 0.437, 20.003], [-3.986, -2.337, 19.954], [-3.182, -0.025, 20.98], [-6.392, -2.805, 20.981], [-3.982, 4.089, 20.982], [-7.174, 1.344, 20.841]]}, "structure_relaxed_in_r2scan": {"lattice_angstrom": [[-1.594, 8.284, 0.0], [-6.377, -5.523, 0.0], [0.772, 2.148, 37.277]], "species": ["Pd", "Pd", "Pd", "Pd", "Mg", "Mg", "Mg", "Mg", "Pd", "Pd", "Pd", "Pd", "Mg", "Mg", "Mg", "Mg", "Mg", "N", "N", "N", "N", "N", "N", "N", "Ga", "Ga", "Ga", "Ga", "Ga", "Ga", "Ga", "N", "N", "N", "N", "N", "N", "N", "Ga", "Ga", "Ga", "Ga", "Ga", "Ga", "Ga", "N", "N", "N", "N", "N", "N", "N", "Ga", "Ga", "Ga", "Ga", "Ga", "Ga", "Ga", "N", "N", "N", "N", "N", "N", "N", "Ga", "Ga", "Ga", "Ga", "Ga", "Ga", "Ga", "N", "N", "N", "N", "N", "N", "N", "Ga", "Ga", "Ga", "Ga", "Ga", "Ga", "Ga", "N", "N", "N", "N", "N", "N", "N", "Ga", "Ga", "Ga", "Ga", "Ga", "Ga", "Ga", "N", "N", "N", "N", "N", "N", "N", "Ga", "Ga", "Ga", "Ga", "Ga", "Ga", "Ga", "N", "N", "N", "N", "Ga", "Ga", "Ga", "N", "N", "Ga", "Ga", "Ga", "Ga", "N", "N", "Ga", "N", "Ga", "N", "N", "Ga", "Ga", "Ga", "Ga", "N", "N", "Mg", "N", "Mg", "Mg", "Mg", "Pd", "Ga", "Pd", "Pd", "Pd", "Mg", "Mg", "Mg", "Mg", "Pd", "Pd", "Pd", "Pd", "Mg", "Mg", "Mg", "Mg", "Pd", "Pd", "Pd", "Pd", "Mg", "Mg", "Mg", "Mg", "Pd", "Pd", "Pd", "Pd", "Mg", "Mg", "Mg", "Mg"], "cartesian_positions_angstrom": [[-3.951, 4.121, -15.735], [-7.214, 1.346, -15.74], [-6.399, -2.735, -15.735], [-3.202, -0.013, -15.594], [-6.387, 3.675, -15.0], [-3.261, 6.412, -14.699], [-5.581, -0.395, -14.695], [-2.349, 2.24, -14.701], [-1.607, 4.587, -14.124], [-0.651, 0.393, -13.898], [-4.123, -2.408, -13.904], [-4.821, 1.998, -13.902], [-3.199, -0.004, -12.762], [-3.275, 3.849, -12.207], [-7.756, 0.911, -12.231], [-6.471, -2.001, -12.215], [-6.374, 3.681, -12.096], [-4.889, -2.813, -10.77], [-4.772, 2.878, -10.772], [-7.874, 2.692, -10.779], [-3.188, -0.002, -10.714], [-3.144, 5.494, -10.734], [-1.596, 2.814, -10.738], [-6.419, -0.028, -10.736], [-1.588, -0.926, -10.125], [-4.785, -0.925, -10.118], [-3.188, 1.844, -10.12], [-1.594, 4.602, -9.937], [-4.798, 4.709, -10.016], [-6.464, -3.751, -10.021], [-6.275, 1.799, -10.02], [-1.582, -0.92, -8.136], [-4.786, -0.932, -8.133], [-3.195, 1.848, -8.134], [-4.791, 4.626, -8.08], [-6.396, -3.704, -8.083], [-6.35, 1.834, -8.083], [-1.593, 4.601, -8.018], [-3.187, -0.002, -7.505], [-3.193, 5.544, -7.447], [-6.354, -0.008, -7.446], [-1.611, 2.744, -7.446], [-4.767, 2.773, -7.464], [-4.803, -2.756, -7.464], [-1.59, 8.262, -7.465], [-4.789, -2.761, -5.509], [-6.369, -0.001, -5.497], [-3.188, -0.001, -5.532], [-4.778, 2.766, -5.509], [0.003, -0.007, -5.51], [-1.598, 2.754, -5.497], [-3.191, 5.528, -5.497], [-6.378, -3.687, -4.87], [-1.594, 4.602, -4.872], [-4.776, -0.921, -4.871], [-6.372, 1.841, -4.87], [-1.597, -0.916, -4.87], [-3.192, 1.834, -4.871], [-4.785, 4.605, -4.87], [-6.377, -3.682, -2.917], [-1.594, 4.602, -2.917], [-4.783, -0.92, -2.917], [-6.377, 1.841, -2.917], [-1.594, -0.92, -2.917], [-3.188, 1.841, -2.917], [-4.783, 4.602, -2.917], [-4.783, -2.761, -2.277], [-6.377, 0.0, -2.277], [-3.188, 0.0, -2.277], [-4.783, 2.761, -2.277], [0.0, 0.0, -2.277], [-1.594, 2.761, -2.277], [-3.188, 5.522, -2.277], [-4.783, -2.761, -0.32], [-6.377, 0.0, -0.32], [-3.188, 0.0, -0.32], [-4.783, 2.761, -0.32], [0.0, 0.0, -0.32], [-1.594, 2.761, -0.32], [-3.188, 5.522, -0.32], [-6.377, -3.682, 0.32], [-1.594, 4.602, 0.32], [-4.783, -0.92, 0.32], [-6.377, 1.841, 0.32], [-1.594, -0.92, 0.32], [-3.188, 1.841, 0.32], [-4.783, 4.602, 0.32], [-6.377, -3.682, 2.277], [-1.594, 4.602, 2.277], [-4.783, -0.92, 2.277], [-6.377, 1.841, 2.277], [-1.594, -0.92, 2.277], [-3.188, 1.841, 2.277], [-4.783, 4.602, 2.277], [-4.783, -2.761, 2.917], [-6.377, 0.0, 2.917], [-3.188, 0.0, 2.917], [-4.783, 2.761, 2.917], [0.0, 0.0, 2.917], [-1.594, 2.761, 2.917], [-3.188, 5.522, 2.917], [-4.77, -2.742, 4.869], [-6.38, 0.014, 4.866], [-3.178, 0.021, 4.876], [-4.772, 2.777, 4.874], [0.008, 0.013, 4.869], [-1.59, 2.793, 4.875], [-3.168, 5.536, 4.865], [-6.376, -3.662, 5.502], [-1.585, 4.63, 5.556], [-4.787, -0.892, 5.508], [-6.366, 1.849, 5.514], [-1.584, -0.915, 5.515], [-3.173, 1.866, 5.526], [-4.758, 4.629, 5.508], [-4.792, -0.87, 7.452], [-4.733, 4.656, 7.453], [-6.376, -3.649, 7.438], [-6.354, 1.855, 7.464], [-3.167, 5.57, 8.227], [-1.544, 2.815, 8.152], [-6.351, 0.039, 8.209], [-1.579, -0.914, 7.462], [-3.163, 1.886, 7.497], [-3.173, 0.003, 8.054], [-4.767, -2.73, 8.053], [-4.795, 2.83, 8.065], [-6.359, -5.493, 8.091], [-1.573, 4.658, 7.536], [-4.737, -2.716, 9.922], [-1.512, -0.68, 10.79], [-7.915, 2.756, 9.974], [-3.228, 1.892, 10.337], [-3.161, 0.042, 10.009], [-4.804, 2.855, 10.037], [-1.587, 4.616, 10.954], [-6.379, 1.933, 10.754], [-4.636, -1.012, 10.734], [-4.866, 4.693, 10.771], [-3.171, 5.617, 10.258], [-6.316, 0.022, 10.246], [-6.303, -3.665, 10.822], [-1.622, 2.842, 10.144], [-3.266, 5.966, 12.843], [-2.488, 2.184, 13.078], [-5.842, -0.323, 12.945], [-4.261, -2.514, 12.96], [-6.331, 3.301, 13.075], [-0.888, 0.163, 13.21], [-4.817, 1.675, 14.188], [-1.641, 4.396, 13.974], [-3.192, -0.393, 14.567], [-4.165, 4.106, 14.813], [-6.339, -3.049, 14.694], [-7.349, 1.282, 14.858], [-2.468, 2.121, 15.779], [-5.627, -0.634, 15.77], [-3.237, 6.256, 15.928], [-6.434, 3.488, 15.911], [-1.626, 4.389, 16.758], [-4.822, 1.643, 16.841], [-0.887, 0.317, 16.74], [-4.064, -2.452, 16.755], [-7.247, 1.213, 17.723], [-4.044, 3.982, 17.737], [-6.417, -2.952, 17.717], [-3.23, -0.18, 17.718], [-2.435, 2.138, 18.69], [-5.639, -0.623, 18.673], [-3.23, 6.269, 18.708], [-6.421, 3.498, 18.703], [-1.638, 4.418, 19.661], [-4.791, 1.668, 19.677], [-0.851, 0.31, 19.65], [-4.04, -2.461, 19.581], [-3.215, -0.157, 20.6], [-6.434, -2.922, 20.603], [-4.017, 3.968, 20.606], [-7.208, 1.221, 20.482]]}}], "notes_on_the_results": {"notes": ["in its cell the two crystals have mixed, so the interface isn't abrupt: the barrier there is that of the mixed layer found, and not of the contact's own crystal and face, and the interface energy includes the heat of that reaction, as far as this thin cell and short search let it go", "the search could add or remove atoms at the chemical potentials given, as if from a reservoir, and the interface energy includes what that gained; had the two crystals been their only source, with pure elements left over, the same cells would give 1.94 J/m², or less if those elements reacted in turn"]}, "run_times": ["structure search with the learned potential PET-MAD (179 atoms): 868 s on 16 vCPUs (AMD EPYC).", "r²SCAN relaxation in our DFT code (179 atoms): 712 s on 16 vCPUs (Intel Xeon).", "r²SCAN single point in our DFT code (179 atoms): 930 s on 16 vCPUs (AMD EPYC)."]}